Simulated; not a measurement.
{"formula": "SrMg5Ge2", "space_group": "Immm", "property": "optical response and colour of a metal", "method": {"name": "r²SCAN", "program": "dft", "known_error": "In our tests on 21 metals, its reflectance near 633 nm missed the measured one by 4 percentage points in the median, but by 19 to 28 in copper, TiN and AuAl₂, and in an earlier test by 38 in VN."}, "notes": ["The spectrum is that of independent particles, without local fields or spin–orbit coupling. The free electrons' damping isn't calculated, but taken as 0.1 eV. The transitions between bands are smeared by 0.1 eV, and their lifetimes, which would smooth peaks and dips, are left out.", "A reflectance is a flat surface's at normal incidence, and the colour is that of its mirror reflection in daylight. They and ε are means over polarisations. The film is free-standing and has that mean ε, and the sunlight is AM1.5G. The sphere is far smaller than the wavelength, and a value for a range is a mean over photon energy.", "The lowest plasmon is taken as the first energy at which ε₁ rises through zero with an ε₂ under 2, or under 5 if that zero is sharp. The strongest peak of energy loss can lie far higher. Over 8 eV ε₁ often grazes zero, so the plasmon can be many eV wide, and another zero could have counted. Its energy hasn't been tested against measurement."], "structure": {"cell": {"a": 4.325, "b": 8.112, "c": 10.666}, "sites": [["Sr", "2a", 0, 0, 0], ["Mg", "2d", 0.5, 0, 0.5], ["Mg", "8l", 0, 0.1841, 0.3485], ["Ge", "4j", 0.5, 0, 0.242]], "relaxed_in": "r²SCAN", "starting_structure": "a calculated one from the Alexandria database"}, "values": {"unscreened_plasma_energy_of_free_electrons_eV": 2.55, "least_unscreened_plasma_energy_over_polarisations_eV": 2.2, "polarisation_of_plasmon_and_onset": "along b", "lowest_plasmon_eV": 12.06, "interband_onset_eV": null, "reflectance_percent": {"450 nm": 56, "550 nm": 58, "633 nm": 55, "650 nm": 54}, "permittivity_at_633_nm": {"ε1": 8.1, "ε2": 24}, "interband_ε2": {"0.5 eV": 18, "0.75 eV": 25, "1 eV": 26, "1.25 eV": 22, "1.5 eV": 18, "2 eV": 24, "3 eV": 21, "5 eV": 3.8}, "colour_CIELAB": {"L*": 80, "a*": -2, "b*": 0, "C*": 2}, "sunlight_absorbed_by_an_opaque_piece_percent": 46, "daylight_through_a_10_nm_film_percent": 16, "width_of_hyperbolic_range_eV": 0.0, "absorption_of_a_small_sphere_in_water_um2_per_um3": {"400 to 700 nm": 11, "700 to 1350 nm": 4.2}, "mean_interband_ε2_from_800_to_2500_nm": 22}, "ground_state": {"method": "r²SCAN", "program": "dft", "energy_above_hull_meV_per_atom": 43, "magnetic_order": "none"}, "notes_on_the_results": {"notes": ["The free electrons' plasma energy is 2.55 eV (2.2 along a, 2.7 along b and 2.7 along c). The plasmon is given for light polarised along b, where the crystal conducts best. That polarisation's ε₁ first rises through zero at 0.43 eV, but with an ε₂ of 29 that is too damped to count as a plasmon. The lowest zero that is sharp, or has little loss, is the plasmon at 12.06 eV.", "Up to 8 eV, the mean ε₂ of the transitions between bands has local peaks of 27 at 0.9 eV and 29 at 2.2 eV. For light polarised along b, the ε₂ of the transitions between bands is already over 1 at 0.3 eV, the lowest energy that is looked at, so no onset is given. A clear window, in which it stays under 1 just above the plasmon, is looked for only where the plasmon lies under 5 eV.", "At 633 nm, depending on the polarisation, it reflects 49% along a, 59% along b and 57% along c, a contrast of 10 points.", "The absorption of a small sphere of it in water has no strong, clear peak between 0.5 and 5 eV, but rises to 125 μm² per μm³ by 5 eV. The sphere's plasmon needs ε₁ near −3.5 and a small ε₂.", "From 2.05 eV to 2.88 eV, ε₁ is negative for one polarisation and positive for another. But to count as hyperbolic it has to be larger in size than ε₂ in both, and no such range is 0.05 eV wide. Within that stretch it comes nearest at 2.56 eV, where ε is −3.0 + 23i along a, −6.0 + 22i along b and 3.0 + 19i along c."]}, "run_times": {"this_property": ["r²SCAN single point with independent-particle optics (8 atoms, 320 k-points, 80-point k-mesh for the optics, 103 bands, k·p interpolation between the k-points): 50 s on 4 vCPUs (AMD EPYC)."]}}